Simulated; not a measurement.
{"formula": "Sn3Se2Cl2", "space_group": "C2/m", "property": "spin–orbit splittings at the band edges", "method": {"name": "r²SCAN with spin–orbit coupling", "program": "dft", "known_error": "In our tests on 11 semiconductors with no atom heavier than tellurium, r²SCAN's split-off energies were typically 5% under the measured ones (in Carrier and Wei, arXiv:cond-mat/0403409), while its gaps are usually too narrow, and its spin splittings have had only one test against measurement (Sakano et al., arXiv:1205.3005)."}, "notes": ["The bands, and so the gap, were made self-consistent with spin–orbit coupling, with no atom moved.", "The crystal has an inversion, which with time reversal keeps every level twofold, so no band's spins are split.", "The ground state's gap with the coupling is from another run, whose band edges were sought in another way.", "Coordinates of k are in the reciprocal axes of the conventional cell."], "caution": "The crystal's structure or ground state is in some doubt; see the notes after the results.", "values": {"r²SCAN_gap_without_the_coupling_eV": 0.77, "r²SCAN_gap_with_the_coupling_eV": 0.7, "valence_top_at": "near k = (0.62, 0, 0.12)", "conduction_bottom_at": "zone-boundary point k = (1, 0, −0.5)", "valence_spin_splitting_meV": 0, "valence_spin_splitting_coefficient_α_eV_Å": 0, "conduction_spin_splitting_meV": 0, "conduction_spin_splitting_coefficient_α_eV_Å": 0}, "structure": {"cell": {"a": 15.791, "b": 4.078, "c": 6.29, "beta": 100.82}, "sites": [["Sn", "2a", 0, 0, 0], ["Sn", "4i", 0.2529, 0, 0.7786], ["Se", "4i", 0.1521, 0, 0.3595], ["Cl", "4i", 0.4172, 0, 0.1945]], "relaxed_in": "r²SCAN+rVV10", "starting_structure": "a calculated one from the Alexandria database"}, "ground_state": {"method": "r²SCAN+rVV10", "program": "dft", "energy_above_hull_meV_per_atom": 54, "magnetic_order": "none"}, "notes_on_the_results": {"notes": ["Without the coupling, neither edge is a threefold level that lies clear of the other bands, so no split-off energy is given.", "The remaining notes are on the crystal's structure and ground state.", "At its size, the gap in r²SCAN+rVV10 is typically 20 to 40% too narrow, by our tests, and can be under half the real one."]}, "run_times": {"this_property": ["r²SCAN single point, 2 runs (7 atoms): 9 s (60 k-points) and 24 s (200 k-points) on 4 vCPUs (Intel Xeon).", "r²SCAN single point with band energies, 3 runs (7 atoms, 60 k-points): from 9 s (bands at 15 k-points) to 26 s (bands at 103 k-points) on 4 vCPUs (Intel Xeon), summing to 49 s.", "r²SCAN+SOC single point with band energies (7 atoms, 60 k-points, with a search for the band edges over many further k-points): 12 s on 16 vCPUs (Intel Xeon).", "Together these used 8.7 vCPU-minutes."]}}